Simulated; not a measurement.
{"formula": "Ga8SbAs7", "space_group": "F-43m", "property": "large polarons", "method": {"name": "r²SCAN, by Fröhlich's model and Feynman's solution of it, from the band masses, the Born charges and the vibrations at Γ", "program": "dft", "known_error": "In our tests on six simple semiconductors and halides, the electrons' coupling lay within 20% of the value that follows from measurements in five (listed by Devreese, arXiv:cond-mat/0004497) and was half of it in CuCl (whose measured phonon we took from memory), and holes, edges of d or f bands and compounds of Pb, Bi or Po weren't tested."}, "notes": ["Spin–orbit coupling is left out. Where the edge is made of the p, d or f levels of Sb or As, it can change a mass severalfold, and the other values change with the mass.", "Masses are in electron masses, at the polar phonons' energy from each band edge, and α is the Fröhlich coupling. The model leaves out short-range forces, which can trap a carrier whatever its α.", "The remaining notes are on the crystal's structure and ground state.", "With spin–orbit coupling a gap in r²SCAN is usually too narrow, so it needn't be nearer the real one than the gap without."], "caution": "Some of these results are doubtful; see the notes after them.", "structure": {"cell": {"a": 11.455}, "sites": [["Ga", "16e", 0.1295, 0.1295, 0.1295], ["Ga", "16e", 0.6247, 0.6247, 0.6247], ["Sb", "4a", 0, 0, 0], ["As", "4b", 0.5, 0.5, 0.5], ["As", "24g", 0.0001, 0.25, 0.25]], "relaxed_in": "r²SCAN", "starting_structure": "an ordered model of a disordered alloy, made by putting other elements into a structure from the Materials Project or the Crystallography Open Database and relaxing it with the learned potential PET-OMat"}, "values": {"electron_frohlich_coupling": 0.045, "electron_polaron_binding_meV": 1.5, "electron_polaron_mass_m_e": 0.044, "hole_frohlich_coupling": 0.124, "hole_polaron_binding_meV": 4.3, "hole_polaron_mass_m_e": 0.38, "mean_longitudinal_polar_phonon_meV": 34}, "ground_state": {"method": "r²SCAN", "program": "dft", "energy_above_hull_meV_per_atom": 18, "magnetic_order": "none"}, "notes_on_the_results": {"notes": ["ε∞ is 12.45 and ε₀ is 14.4, and 1/ε∞ − 1/ε₀, as a mean over directions, is 0.0107. The longitudinal polar modes that screen most lie at about 34 meV.", "Electrons: the conductivity mass is 0.044, and α uses ⟨√m⟩² = 0.044. Summed over the polar modes, α is 0.04, and with a mean phonon of 34 meV the length √(ħ/2mω) is 50.4 Å. The polaron is bound by 1.5 meV, and its mass is 0.044.", "Holes: the conductivity mass is 0.37, and α uses ⟨√m⟩² = 0.34, over 3 bands. Summed over the polar modes, α is 0.12, and with a mean phonon of 34 meV the length √(ħ/2mω) is 18.2 Å. The polaron is bound by 4.3 meV, and its mass is 0.38. By direction and band, the masses run from about 0.037 to 1.6 or more, so one mass stands for them only roughly.", "With so narrow a calculated gap, ε∞ and a light band's mass can be far off, and the polarons' values with them.", "The remaining notes are on the crystal's structure and ground state.", "Without spin–orbit coupling, a narrow gap in r²SCAN of a compound of Sb, Te, Hg or Tl can be too wide as well as too narrow."]}, "run_times": {"this_property": ["r²SCAN DFPT Γ-point phonons, permittivity and Born charges with their ground state (16 atoms, 5×5×5 k-mesh, 5×5×5 k-mesh for the density and further k-points of its own for the field's response): 2.5 min on 16 vCPUs (AMD EPYC).", "r²SCAN single point with band energies (16 atoms, 4×4×4 k-mesh, bands at 49 k-points): 17 s on 16 vCPUs (AMD EPYC).", "Together these used 44 vCPU-minutes."]}}